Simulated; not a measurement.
{"formula": "K3CdH5", "space_group": "I4/mcm", "property": "effective masses", "method": {"name": "r²SCAN without spin–orbit coupling or phonons, as the bare bands' conductivity masses, averaged over each edge's carriers at 300 K", "program": "The DFT code and BoltzTraP2 26.3.1", "known_error": "We have no test on bands as narrow as its holes', whose masses depend strongly on the functional, and whose real carriers often hop as small polarons, while in our tests the electrons' masses of 12 semiconductors were 8% off HSE06's."}, "notes": ["A carrier's mass is the harmonic mean over directions.", "The distance to the next band is the least at one k-point, among the states within 0.1 eV of the edge.", "Coordinates of k are in the reciprocal axes of the conventional cell.", "The remaining notes are on the crystal's structure and ground state.", "The gap in r²SCAN is typically 20 to 30% too narrow, by our tests."], "structure": {"cell": {"a": 7.592, "c": 11.686}, "sites": [["K", "4a", 0, 0, 0.25], ["K", "8h", 0.1798, 0.6798, 0], ["Cd", "4b", 0, 0.5, 0.25], ["H", "4c", 0, 0, 0], ["H", "16l", 0.1345, 0.6345, 0.3449]], "relaxed_in": "r²SCAN", "starting_structure": "a calculated one from the Alexandria database"}, "values": {"electron_mass_mₑ": 0.71, "electron_masses_by_direction_mₑ": {"in the ab plane": 0.86, "along c": 0.53}, "electron_density_of_states_mass_mₑ": 1.8, "effective_density_of_conduction_states_at_300_K_per_cm3": 5.9e+19, "conduction_bottom_at": "near k = (0.29, 0, 0)", "distance_to_the_next_conduction_band_eV": 0.01, "hole_mass_mₑ": 3.9, "hole_masses_by_direction_mₑ": {"in the ab plane": 6.8, "along c": 2.1}, "hole_density_of_states_mass_mₑ": 3.6, "effective_density_of_valence_states_at_300_K_per_cm3": 1.7e+20, "valence_top_at": "Γ", "distance_to_the_next_valence_band_eV": 0.16}, "ground_state": {"method": "r²SCAN", "program": "dft", "energy_above_hull_meV_per_atom": 0, "magnetic_order": "none"}, "run_times": {"this_property": ["r²SCAN single point with band energies, 2 runs (18 atoms, 3×3×3 k-mesh): 8 s (bands at 23 k-points) and 23 s (bands at 27 k-points) on 4 vCPUs.", "r²SCAN single point with band energies, 4 runs (18 atoms, 3×3×3 k-mesh): from 13 s (bands at 238 k-points) to 33 s (bands at 320 k-points) on 16 vCPUs (Intel Xeon), summing to 86 s.", "BoltzTraP2, band interpolation and Boltzmann transport (18 atoms, 6 bands, 404 irreducible k-points): 10 s on 4 vCPUs (Intel Xeon).", "Together these used 26 vCPU-minutes."]}}